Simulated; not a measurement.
{"formula": "HfTi2Pd4Sb4", "space_group": "I-42m", "property": "dielectric response", "method": {"name": "r²SCAN perturbation theory, at 0 K", "program": "dft"}, "notes": ["In our tests on crystals that have gaps under 1.5 eV and no Pb or Bi, the electronic permittivity was up to 40% off.", "The indices and the reflectance, at normal incidence, hold well below the gap and above the vibrations, and the polarisability is by Clausius and Mossotti's relation. A single permittivity is a mean over directions, and the single index and the reflectance follow from the mean electronic permittivity. The principal indices are listed lowest first, and the birefringence is their spread.", "Tensors have x along a and y in the plane of a and b, and a Born tensor is that of the atom at its site's listed position, with a row for each direction of the field. An element's sites are numbered in the structure's order.", "The listed frequencies are harmonic, at Γ and transverse, with each degenerate set given once. Stability away from Γ wasn't calculated.", "The static permittivity is for a cell that keeps its shape, so it leaves out any part from a piezoelectric strain.", "The values leave out spin–orbit coupling."], "caution": "Some of these results are doubtful; see the notes after them.", "structure": {"cell": {"a": 6.233, "c": 12.271}, "sites": [["Hf", "2a", 0, 0, 0], ["Ti", "4d", 0, 0.5, 0.25], ["Pd", "8i", 0.2405, 0.2405, 0.1317], ["Sb", "4c", 0, 0.5, 0], ["Sb", "4e", 0, 0, 0.2608]], "relaxed_in": "r²SCAN", "starting_structure": "a calculated one from the Open Quantum Materials Database"}, "values": {"static_permittivity": 22.9, "electronic_permittivity": 19.3, "ionic_permittivity": 3.6, "refractive_index": 4.39, "principal_refractive_indices": [4.384, 4.4, 4.4], "birefringence": 0.016, "reflectance_below_the_gap": 0.396, "electronic_polarisability_Å3_per_formula_unit": 48.9, "static_permittivity_tensor": [[23.1, 0, 0], [0, 23.1, 0], [0, 0, 22.6]], "electronic_permittivity_tensor": [[19.4, 0, 0], [0, 19.4, 0], [0, 0, 19.2]], "born_charges_e": [{"site": "Hf", "mean": 3.04, "tensor": [[3.3, 0, 0], [0, 3.3, 0], [0, 0, 2.51]]}, {"site": "Ti", "mean": 2.54, "tensor": [[2.42, 0.42, 0], [-0.42, 2.42, 0], [0, 0, 2.8]]}, {"site": "Pd", "mean": -3.0, "tensor": [[-3.0, 0.19, 0.11], [0.19, -3.0, 0.11], [-0.34, -0.34, -3.01]]}, {"site": "Sb1", "mean": 0.69, "tensor": [[1.24, 0, 0], [0, 0.28, 0], [0, 0, 0.54]]}, {"site": "Sb2", "mean": 1.25, "tensor": [[1.17, 0, 0], [0, 1.17, 0], [0, 0, 1.42]]}], "infrared_active_frequencies_cm-1": [90, 101, 116, 122, 143, 146, 163, 179, 185, 192, 212, 226, 227, 243], "permittivity_that_each_adds": [0.01, 0.35, 0.02, 0.0, 0.28, 0.02, 0.02, 0.01, 0.03, 0.42, 1.01, 0.73, 0.68, 0.0], "other_optical_frequencies_cm-1": [101, 102, 135, 168, 184, 205, 228], "highest_polar_longitudinal_frequency_cm-1": 243}, "ground_state": {"method": "r²SCAN", "program": "dft", "energy_above_hull_meV_per_atom": 5, "magnetic_order": "none"}, "notes_on_the_results": {"notes": ["The k-mesh may be coarse for the vibrations. It wasn't refined further, since a small error in their forces would change the static permittivity by under 4%.", "The least direct gap is only 1.02 eV in r²SCAN, whose gaps are usually too narrow, so the electronic permittivity and the figures that grow with it may be too large. In our tests r²SCAN's ε∞ was 7% above measurement in GaAs, but 29% in Cu₂O, whose band edge has d states.", "Of the 3.60 that the ions add to the mean permittivity, 1.01 comes from the vibration at 212 cm⁻¹ (kinetic energy 59% Pd and 26% Sb), 0.73 from that at 226 cm⁻¹ (71% Ti, 16% Pd and 12% Sb) and 0.68 from that at 227 cm⁻¹ (71% Ti, 15% Pd and 13% Sb). The lowest vibration that adds 0.1 or more is at 101 cm⁻¹ (45% Pd, 30% Sb and 24% Hf), and adds 0.35. The polar vibrations' mean frequency, weighted by what each adds and taken over inverse squares, is 177 cm⁻¹.", "The lowest optical vibration's kinetic energy is 61% Sb and 38% Pd, and the highest one's 67% Ti, 22% Sb and 11% Pd.", "The remaining notes are on the crystal's structure and ground state.", "Without spin–orbit coupling, a narrow gap in r²SCAN of a compound of Sb, Te, Hg or Tl can be too wide as well as too narrow."], "on_the_method": {"known_error": "In our tests against measurements, in r²SCAN, electronic permittivities over 5, in transition metals' compounds, were typically 16% too high (12 crystals), and static ones from 20 to 40 were 16% off (20, mostly measured at room temperature)."}}, "run_times": {"this_property": ["r²SCAN DFPT Γ-point phonons, permittivity and Born charges with their ground state (11 atoms, 5×5×5 k-mesh, further k-points of its own for the field's response): 54 s on 16 vCPUs (AMD EPYC)."]}}